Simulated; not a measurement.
{"formula": "Rb2C2O4", "space_group": "P2_1/c", "property": "large polarons", "method": {"name": "r²SCAN, by Fröhlich's model and Feynman's solution of it, from the band masses, the Born charges and the vibrations at Γ", "program": "dft", "known_error": "In our tests on six simple semiconductors and halides, the electrons' coupling lay within 20% of the value that follows from measurements in five (listed by Devreese, arXiv:cond-mat/0004497) and was half of it in CuCl (whose measured phonon we took from memory), and holes, edges of d or f bands and compounds of Pb, Bi or Po weren't tested."}, "notes": ["Masses are in electron masses, at the polar phonons' energy from each band edge, and α is the Fröhlich coupling. The model leaves out short-range forces, which can trap a carrier whatever its α.", "Here k is in the reciprocal vectors of the cell that is given.", "The remaining notes are on the crystal's structure and ground state.", "The gap in r²SCAN is typically 20 to 30% too narrow, by our tests."], "structure": {"cell": {"a": 6.292, "b": 10.405, "c": 8.268, "beta": 98.48}, "sites": [["Rb", "4e", 0.2137, 0.2026, 0.0214], ["Rb", "4e", 0.2675, 0.5844, 0.1642], ["C", "4e", 0.1889, 0.5561, 0.775], ["C", "4e", 0.333, 0.6089, 0.6572], ["O", "4e", 0.0395, 0.6282, 0.8061], ["O", "4e", 0.2328, 0.054, 0.3354], ["O", "4e", 0.2666, 0.6015, 0.5065], ["O", "4e", 0.493, 0.1588, 0.7766]], "relaxed_in": "r²SCAN", "starting_structure": "a calculated one from the Materials Project"}, "values": {"electron_frohlich_coupling": 12.3, "electron_polaron_binding_meV": null, "electron_polaron_mass_m_e": null, "hole_frohlich_coupling": null, "hole_polaron_binding_meV": null, "hole_polaron_mass_m_e": null, "mean_longitudinal_polar_phonon_meV": 28}, "ground_state": {"method": "r²SCAN", "program": "dft", "energy_above_hull_meV_per_atom": 31, "magnetic_order": "none"}, "notes_on_the_results": {"notes": ["ε∞ is 2.33 and ε₀ is 5.92, and 1/ε∞ − 1/ε₀, as a mean over directions, is 0.260. The longitudinal polar modes that screen most lie between 19 and 164 meV. One mean stands for them only roughly.", "Electrons, at Γ: the conductivity mass is 4.2, and α uses ⟨√m⟩² = 4.2. Summed over the polar modes, α is 12.28, and with a mean phonon of 29 meV the length √(ħ/2mω) is 5.7 Å. The polaron is bound by 538 meV, and its mass is 2100. With the band's anisotropy, the coupling adds to the polaron's mass, to first order, as α = 15.89 would in a round band. By direction and band, the masses run from about 1.9 to 25 or more, so one mass stands for them only roughly. The polaron's binding and mass count as no value, since so strongly coupled a carrier may well trap itself and hop, which a large polaron's model doesn't describe. Many carriers would lie further from the edge than the band was followed, so the conductivity mass and the polaron's mass are rough.", "Holes, at a point near k = (0.47, 0, −0.27): the conductivity mass is 12, and α uses ⟨√m⟩² = 11. Summed over the polar modes, α is 20.13, and with a mean phonon of 28 meV the length √(ħ/2mω) is 3.5 Å. The polaron is bound by 1300 meV, and its mass is 43000. With the band's anisotropy, the coupling adds to the polaron's mass, to first order, as α = 24.32 would in a round band. By direction and band, the masses run from about 6.4 to 39 or more, so one mass stands for them only roughly. The polaron's binding and mass are unsure, since so strongly coupled a carrier may well trap itself and hop, which a large polaron's model doesn't describe. None of these numbers for the holes counts as a value, since in some directions their band turns back short of the energy at which its mass is fitted, so that the fitted masses jump from one direction to the next.", "Each band within 0.12 eV of an edge is calculated out to 0.4 Å⁻¹ from it, and interpolated smoothly between the calculated directions. The conductivity mass is from the carriers' mean squared speed in those bands, by Boltzmann's weights. Their kT is set to two fifths of the phonons' energy, so that a parabolic band's current would be carried at that energy.", "For the coupling and the range of masses, a band is taken as a parabola in each direction, which understates α and the polaron's mass where it flattens further out. Where it doesn't reach the phonons' energy, the parabola is fitted where it comes nearest to that, and is rough. In the coupling, a split-off band counts by its Boltzmann factor at 300 K, or is left out if it's over 0.04 eV away and flat in some direction. A polaron's mass is the conductivity mass times the factor that Feynman's whole solution gives for the ellipsoid that best fits its band."]}, "run_times": {"this_property": ["r²SCAN DFPT Γ-point phonons, permittivity and Born charges with their ground state (32 atoms, 20 k-points, further k-points of its own for the field's response): 1.8 min on 16 vCPUs (Intel Xeon).", "r²SCAN single point with band energies, 2 runs (32 atoms, 20 k-points): 14 s (bands at 105 k-points) and 16 s (bands at 197 k-points) on 16 vCPUs (AMD EPYC).", "r²SCAN single point with band energies (32 atoms, 20 k-points, bands at 1 k-point): 19 s on 4 vCPUs (Intel Xeon).", "Together these used 38 vCPU-minutes."]}}